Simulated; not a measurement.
{"formula": "Y5SeS4", "space_group": "C2/m", "property": "relaxed structure and formation energy", "method": {"name": "r²SCAN", "program": "dft", "known_error": "On compounds other than oxides and halides in our tests, it missed measured formation enthalpies by 0.06 eV per atom and volumes by 1.6% on average. Its competing phases and elements may have used any of our builds. Put on one zero, their energies agreed within 0.13 meV per atom in nine of ten, but about one magnetic run in fifty ended in another state."}, "notes": ["A learned potential took the relaxation's first steps, and DFT finished it. No distortion of lower symmetry was looked for, except any that an order of spins or orbitals brings, so the crystal may be unstable against one.", "The hull is built from a list of measured and predicted phases of these elements, in the same method. Most of those were relaxed by a learned potential and then loosely by DFT, which in a few left the potential's cell as it was.", "In our tests the cohesive energies of 22 transition metals missed by 0.4 eV per atom on average, and a compound carries its elements' errors in proportion.", "The states at the Fermi level are averaged over about 0.1 eV.", "A label such as Y1 counts that element's sites, in the structure's order.", "The formation energy is relative to hcp Y (ferromagnetic in r²SCAN, unlike the real metal; the moments lower that metal by about 40 meV per Y atom), trigonal Se and orthorhombic S₈.", "Our list of phases has no other structure of this formula, so none was compared."], "values": {"formation_energy_eV_per_atom": -2.21, "energy_above_hull_meV_per_atom": 11, "cohesive_energy_eV_per_atom": 5.7, "band_gap_eV": 0.0, "states_at_fermi_level_per_eV_per_atom": 0.45, "unenhanced_sommerfeld_coefficient_mJ_per_K2_per_mol_of_atoms": 1.07, "density_g_per_cm3": 5.0, "volume_Å3_per_atom": 21.65, "magnetic_order": "none", "dimensions_of_bonding": 3, "is_polar": false, "nearest_neighbours_Å": {"Y–S": 2.73, "Y–Se": 2.87}, "neighbours": {"Y1": "6 S (2 at 2.78 and 4 at 2.79 Å) [YS₆ octahedron]", "Y2": "5 S (3 at 2.74 and 2 at 2.80 Å) and 1 Se at 2.87 Å [YS₅Se octahedron]", "Y3": "4 S (2 at 2.73, 1 at 2.77 and 1 at 2.78 Å) and 2 Se at 2.89 Å [YS₄Se₂ octahedron, angles 86 to 93°]", "Se": "6 Y (2 at 2.87 and 4 at 2.89 Å)", "S1": "6 Y (2 at 2.73, 2 at 2.74 and 2 at 2.78 Å)", "S2": "6 Y at 2.74 to 2.80 Å"}, "shortest_distances_of_other_pairs_Å": {"Y–Y": 3.78}, "lowest_mixture_of_other_formulas": [{"formula": "Y4SeS3", "space_group": "P6_3/mmc", "share_of_atoms": 0.8, "formation_energy_eV_per_atom": -2.21, "structure_is_from": "Alexandria"}, {"formula": "YS", "space_group": "Fm-3m", "share_of_atoms": 0.2, "formation_energy_eV_per_atom": -2.264, "structure_is_from": "the Materials Project"}], "energy_above_that_mixture_meV_per_atom": 11}, "structure": {"cell": {"a": 13.079, "b": 3.938, "c": 9.663, "beta": 119.55}, "sites": [["Y", "2a", 0, 0, 0], ["Y", "4i", 0.2064, 0, 0.8081], ["Y", "4i", 0.3915, 0, 0.6049], ["Se", "2c", 0, 0, 0.5], ["S", "4i", 0.2022, 0, 0.2967], ["S", "4i", 0.4028, 0, 0.104]], "relaxed_in": "r²SCAN", "before_relaxation": {"source": "a calculated one from the Alexandria database", "space_group": "C2/m", "cell": {"a": 13.147, "b": 3.947, "c": 9.686, "beta": 119.69}, "sites": [["Y", "2a", 0, 0, 0], ["Y", "4i", 0.206, 0, 0.8087], ["Y", "4i", 0.3919, 0, 0.6056], ["Se", "2c", 0, 0, 0.5], ["S", "4i", 0.2026, 0, 0.2968], ["S", "4i", 0.403, 0, 0.1039]]}}, "notes_on_the_results": {"notes": ["Through its 6 S, Y1 shares edges with 12 Y, and corners with 6 Y (Y–S–Y 175 to 177°). Through its 1 Se and 5 S, Y2 shares edges with 12 Y, and corners with 6 Y (Y–S/Se–Y 177 to 180°). Through its 2 Se and 4 S, Y3 shares edges with 12 Y, and corners with 6 Y (Y–S/Se–Y 175 to 180°).", "The relaxed crystal is itself among the listed phases, one from Alexandria.", "No lower state came from starting with parallel or opposed spins."]}, "run_times": {"relaxation_and_ground_state": ["The learned potential PET-MAD, first guess at the structure, which DFT may not use (10 atoms): 10 s on 4 vCPUs (AMD EPYC).", "r²SCAN single point, 2 runs (10 atoms): 11 s (48 k-points, spin-polarised) and 11 s (144 k-points, light settings) on 4 vCPUs (AMD EPYC).", "r²SCAN single point, 10 runs: from 7 s (10 atoms, 144 k-points, spin-polarised, light settings) to 11 s (20 atoms, 72 k-points, spin-polarised, light settings) on 16 vCPUs (AMD EPYC), summing to 84 s.", "r²SCAN relaxation, 2 runs (10 atoms, 4 steps): 12 s (200 k-points) and 16 s (432 k-points) on 16 vCPUs (AMD EPYC).", "r²SCAN single point with band energies (10 atoms, 216 k-points, bands at 283 k-points): 11 s on 16 vCPUs (AMD EPYC).", "Together these used 35 vCPU-minutes."]}}